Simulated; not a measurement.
{"formula": "Ca7TiN6", "space_group": "Ibam", "property": "spin–orbit splittings at the band edges", "method": {"name": "r²SCAN with spin–orbit coupling", "program": "dft", "known_error": "In our tests on 11 semiconductors with no atom heavier than tellurium, r²SCAN's split-off energies were typically 5% under the measured ones (in Carrier and Wei, arXiv:cond-mat/0403409), while its gaps are usually too narrow, and its spin splittings have had only one test against measurement (Sakano et al., arXiv:1205.3005)."}, "notes": ["The bands, and so the gap, were made self-consistent with spin–orbit coupling, with no atom moved.", "The crystal has an inversion, which with time reversal keeps every level twofold, so no band's spins are split.", "Coordinates of k are in the reciprocal axes of the conventional cell.", "The remaining notes are on the crystal's structure and ground state.", "The gap in r²SCAN is typically 20 to 30% too narrow, by our tests."], "values": {"r²SCAN_gap_without_the_coupling_eV": 1.68, "r²SCAN_gap_with_the_coupling_eV": 1.68, "valence_top_at": "zone-boundary point k = (0, 0, 1)", "conduction_bottom_at": "Γ", "valence_spin_splitting_meV": 0, "valence_spin_splitting_coefficient_α_eV_Å": 0, "conduction_spin_splitting_meV": 0, "conduction_spin_splitting_coefficient_α_eV_Å": 0}, "structure": {"cell": {"a": 6.293, "b": 11.444, "c": 12.722}, "sites": [["Ca", "4a", 0, 0, 0.25], ["Ca", "8j", 0.2212, 0.0454, 0], ["Ca", "16k", 0.1264, 0.2779, 0.1258], ["Ti", "4b", 0.5, 0, 0.25], ["N", "8j", 0.1115, 0.8429, 0], ["N", "16k", 0.189, 0.3948, 0.3236]], "relaxed_in": "r²SCAN", "starting_structure": "a calculated one from the Materials Project"}, "ground_state": {"method": "r²SCAN", "program": "dft", "energy_above_hull_meV_per_atom": 27, "magnetic_order": "none"}, "notes_on_the_results": {"notes": ["Without the coupling, neither edge is a threefold level that lies clear of the other bands, so no split-off energy is given."]}, "run_times": {"this_property": ["r²SCAN+SOC single point with band energies (28 atoms, 24 k-points, with a search for the band edges over many further k-points): 32 s on 16 vCPUs (AMD EPYC)."]}}